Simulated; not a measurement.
{"series": "recombinative desorption, as the reaction changes (crystal: GaN; face: (0001); cover of the other sites: H; site: two neighbouring top atoms; site's atoms: Al and Ga)", "what_changes": "the reaction", "about": "These values are gathered from the members' own records, and the series may have further members that aren't given here. A pair of members is compared in the methods that have both. The methods disagree on it if two put it in opposite orders, each by more than any stated margin, and it's otherwise too close to tell if one is within that margin. Signs are counted likewise. A percentage is null where the mean size is within the margin. Agreement between methods doesn't show that they're right.", "quantities": [{"quantity": "the barrier from the lowest earlier minimum on the surface to the saddle, in eV", "methods_and_checks": ["Plane-wave PAW DFT on slabs in the DFT code, with no zero-point terms. A learned potential proposed the structures, r²SCAN+rVV10 converged them, and any other method is a single point on those. This sort of step missed our check against measurements. Against 6 measured barriers to the desorption of H₂ from Si, Ge and diamond, and of HCl and HBr from Ge, with zero-point terms added and the lowest of our mechanisms for each, r²SCAN+rVV10 was off by 0.33 eV on average (15% of their mean size), and too high in 4. On the same structures the error was 0.34 eV (15%) in HSE06-D3(BJ), 0.43 eV (19%) in rev-vdW-DF2, 0.49 eV (21%) in RPBE. Of 8 differences over 0.3 eV between those cases, r²SCAN+rVV10 had the right sign in 8, and was off by 0.63 eV (39%) on average. Most of the references rest on desorption peaks with an assumed prefactor, and are uncertain by about 15%. The largest misses, on diamond, are each for one mechanism. RPBE has no dispersion term, so can put a state that dispersion binds, as it does a large adsorbed molecule, far too high. The methods' agreement is therefore also counted without it."], "members": [{"member": "CH₃* + H* → CH₄(g), at two neighbouring top atoms (Al–CH₃ and Ga–H), with one top atom in four uncovered", "r²SCAN+rVV10": 2.23, "HSE06-D3(BJ)": 2.33, "rev-vdW-DF2": 2.03, "RPBE": 2.08}, {"member": "H* + H* → H₂(g), at two neighbouring top atoms (Al–H and Ga–H), with one top atom in four uncovered", "r²SCAN+rVV10": 2.03, "HSE06-D3(BJ)": 2.09, "rev-vdW-DF2": 1.77, "RPBE": 1.78}, {"member": "NH₂* + H* → NH₃(g), at two neighbouring top atoms (Al–NH₂ and Ga–H), with one top atom in four uncovered", "note": "Its own record lists a doubt.", "r²SCAN+rVV10": 1.52, "HSE06-D3(BJ)": 1.6, "rev-vdW-DF2": 1.34, "RPBE": 1.3}], "agreement": {"margin": 0.03, "all methods but RPBE": {"on_each_member's_sign": {"agree": 3, "disagree": 0}, "on_each_pair's_order": {"agree": 3, "disagree": 0}}, "all methods": {"on_each_member's_sign": {"agree": 3, "disagree": 0}, "on_each_pair's_order": {"agree": 3, "disagree": 0}}, "HSE06-D3(BJ) against r²SCAN+rVV10": {"on_each_member's_sign": {"agree": 3, "disagree": 0}, "on_each_pair's_order": {"agree": 3, "disagree": 0}, "mean_difference": 0.08, "mean_absolute_difference_as_percent_of_the_mean_size": 4.2, "mean_absolute_difference_in_changes_between_members_as_percent_of_their_mean_size": 5.6}, "rev-vdW-DF2 against r²SCAN+rVV10": {"on_each_member's_sign": {"agree": 3, "disagree": 0}, "on_each_pair's_order": {"agree": 3, "disagree": 0}, "mean_difference": -0.213, "mean_absolute_difference_as_percent_of_the_mean_size": 11.1, "mean_absolute_difference_in_changes_between_members_as_percent_of_their_mean_size": 11.3}, "RPBE against r²SCAN+rVV10": {"on_each_member's_sign": {"agree": 3, "disagree": 0}, "on_each_pair's_order": {"agree": 3, "disagree": 0}, "mean_difference": -0.207, "mean_absolute_difference_as_percent_of_the_mean_size": 10.7, "mean_absolute_difference_in_changes_between_members_as_percent_of_their_mean_size": 14.1}}}, {"quantity": "the largest rise on the whole way from the reactants to the products, any desorption included, in eV", "methods_and_checks": ["Plane-wave PAW DFT on slabs in the DFT code, with no zero-point terms. A learned potential proposed the structures, r²SCAN+rVV10 converged them, and any other method is a single point on those. This sort of step missed our check against measurements. Against 6 measured barriers to the desorption of H₂ from Si, Ge and diamond, and of HCl and HBr from Ge, with zero-point terms added and the lowest of our mechanisms for each, r²SCAN+rVV10 was off by 0.33 eV on average (15% of their mean size), and too high in 4. On the same structures the error was 0.34 eV (15%) in HSE06-D3(BJ), 0.43 eV (19%) in rev-vdW-DF2, 0.49 eV (21%) in RPBE. Of 8 differences over 0.3 eV between those cases, r²SCAN+rVV10 had the right sign in 8, and was off by 0.63 eV (39%) on average. Most of the references rest on desorption peaks with an assumed prefactor, and are uncertain by about 15%. The largest misses, on diamond, are each for one mechanism. RPBE has no dispersion term, so can put a state that dispersion binds, as it does a large adsorbed molecule, far too high. The methods' agreement is therefore also counted without it."], "members": [{"member": "CH₃* + H* → CH₄(g), at two neighbouring top atoms (Al–CH₃ and Ga–H), with one top atom in four uncovered", "r²SCAN+rVV10": 2.23, "HSE06-D3(BJ)": 2.33, "rev-vdW-DF2": 2.03, "RPBE": 2.08}, {"member": "H* + H* → H₂(g), at two neighbouring top atoms (Al–H and Ga–H), with one top atom in four uncovered", "r²SCAN+rVV10": 2.35, "HSE06-D3(BJ)": 2.44, "rev-vdW-DF2": 1.98, "RPBE": 1.79}, {"member": "NH₂* + H* → NH₃(g), at two neighbouring top atoms (Al–NH₂ and Ga–H), with one top atom in four uncovered", "note": "Its own record lists a doubt.", "r²SCAN+rVV10": 3.3, "HSE06-D3(BJ)": 3.3, "rev-vdW-DF2": 2.86, "RPBE": 2.31}], "agreement": {"margin": 0.03, "all methods but RPBE": {"on_each_member's_sign": {"agree": 3, "disagree": 0}, "on_each_pair's_order": {"agree": 2, "disagree": 1}}, "all methods": {"on_each_member's_sign": {"agree": 3, "disagree": 0}, "on_each_pair's_order": {"agree": 2, "disagree": 1}}, "HSE06-D3(BJ) against r²SCAN+rVV10": {"on_each_member's_sign": {"agree": 3, "disagree": 0}, "on_each_pair's_order": {"agree": 3, "disagree": 0}, "mean_difference": 0.0633, "mean_absolute_difference_as_percent_of_the_mean_size": 2.4, "mean_absolute_difference_in_changes_between_members_as_percent_of_their_mean_size": 9.3}, "rev-vdW-DF2 against r²SCAN+rVV10": {"on_each_member's_sign": {"agree": 3, "disagree": 0}, "on_each_pair's_order": {"agree": 2, "disagree": 1}, "mean_difference": -0.337, "mean_absolute_difference_as_percent_of_the_mean_size": 12.8, "mean_absolute_difference_in_changes_between_members_as_percent_of_their_mean_size": 22.4}, "RPBE against r²SCAN+rVV10": {"on_each_member's_sign": {"agree": 3, "disagree": 0}, "on_each_pair's_order": {"agree": 2, "disagree": 1}, "mean_difference": -0.567, "mean_absolute_difference_as_percent_of_the_mean_size": 21.6, "mean_absolute_difference_in_changes_between_members_as_percent_of_their_mean_size": 78.5}}}, {"quantity": "the reaction energy, in eV", "methods_and_checks": ["Plane-wave PAW DFT on slabs in the DFT code, with no zero-point terms. A learned potential proposed the structures, r²SCAN+rVV10 converged them, and any other method is a single point on those. This sort of step missed our check against measurements. Against 6 measured barriers to the desorption of H₂ from Si, Ge and diamond, and of HCl and HBr from Ge, with zero-point terms added and the lowest of our mechanisms for each, r²SCAN+rVV10 was off by 0.33 eV on average (15% of their mean size), and too high in 4. On the same structures the error was 0.34 eV (15%) in HSE06-D3(BJ), 0.43 eV (19%) in rev-vdW-DF2, 0.49 eV (21%) in RPBE. Of 8 differences over 0.3 eV between those cases, r²SCAN+rVV10 had the right sign in 8, and was off by 0.63 eV (39%) on average. Most of the references rest on desorption peaks with an assumed prefactor, and are uncertain by about 15%. The largest misses, on diamond, are each for one mechanism. RPBE has no dispersion term, so can put a state that dispersion binds, as it does a large adsorbed molecule, far too high. The methods' agreement is therefore also counted without it."], "members": [{"member": "CH₃* + H* → CH₄(g), at two neighbouring top atoms (Al–CH₃ and Ga–H), with one top atom in four uncovered", "r²SCAN+rVV10": 2.17, "HSE06-D3(BJ)": 2.26, "rev-vdW-DF2": 1.8, "RPBE": 1.35}, {"member": "H* + H* → H₂(g), at two neighbouring top atoms (Al–H and Ga–H), with one top atom in four uncovered", "r²SCAN+rVV10": 2.35, "HSE06-D3(BJ)": 2.44, "rev-vdW-DF2": 1.98, "RPBE": 1.79}, {"member": "NH₂* + H* → NH₃(g), at two neighbouring top atoms (Al–NH₂ and Ga–H), with one top atom in four uncovered", "note": "Its own record lists a doubt.", "r²SCAN+rVV10": 3.3, "HSE06-D3(BJ)": 3.3, "rev-vdW-DF2": 2.86, "RPBE": 2.31}], "agreement": {"margin": 0.03, "all methods but RPBE": {"on_each_member's_sign": {"agree": 3, "disagree": 0}, "on_each_pair's_order": {"agree": 3, "disagree": 0}}, "all methods": {"on_each_member's_sign": {"agree": 3, "disagree": 0}, "on_each_pair's_order": {"agree": 3, "disagree": 0}}, "HSE06-D3(BJ) against r²SCAN+rVV10": {"on_each_member's_sign": {"agree": 3, "disagree": 0}, "on_each_pair's_order": {"agree": 3, "disagree": 0}, "mean_difference": 0.06, "mean_absolute_difference_as_percent_of_the_mean_size": 2.3, "mean_absolute_difference_in_changes_between_members_as_percent_of_their_mean_size": 8.0}, "rev-vdW-DF2 against r²SCAN+rVV10": {"on_each_member's_sign": {"agree": 3, "disagree": 0}, "on_each_pair's_order": {"agree": 3, "disagree": 0}, "mean_difference": -0.393, "mean_absolute_difference_as_percent_of_the_mean_size": 15.1, "mean_absolute_difference_in_changes_between_members_as_percent_of_their_mean_size": 6.2}, "RPBE against r²SCAN+rVV10": {"on_each_member's_sign": {"agree": 3, "disagree": 0}, "on_each_pair's_order": {"agree": 3, "disagree": 0}, "mean_difference": -0.79, "mean_absolute_difference_as_percent_of_the_mean_size": 30.3, "mean_absolute_difference_in_changes_between_members_as_percent_of_their_mean_size": 38.1}}}]}